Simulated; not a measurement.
{"material": "amorphous Ge₁₉Sn₅Se₇₆", "nominal_atomic_percent": {"Ge": 19.0, "Se": 76.0, "Sn": 5.0}, "how_its_cells_were_made": "A learned potential (a NEP) cooled 6 melts of about 100 atoms (starting temperature 1200 K) at 0.7 K/ps, under 0.3 GPa, and another, PET-MAD, annealed them. VASP, in r²SCAN+rVV10 without spin, then relaxed each glass's atoms and volume at 0 K. The melts were cooled under a load, which was chosen to bring six trial glasses near their measured densities. So fast a quench leaves more disorder than a real glass has, and the composition may really crystallise or unmix.", "cell": "Number 3 of 6. One cell's values scatter about the glass's.", "atoms_in_the_cell": {"Ge": 19, "Se": 76, "Sn": 5}, "structure": {"method": "A learned potential's quench, last relaxed in r²SCAN+rVV10 by our DFT code.", "cubic_cell_side_angstrom": 14.439, "positions_angstrom": {"Ge": [[9.92, 9.87, 1.53], [11.56, 7.05, 5.72], [1.58, 5.62, 7.18], [1.4, 9.25, 6.06], [1.81, 5.88, 1.88], [3.31, 9.08, 2.98], [2.33, 14.18, 13.04], [3.2, 0.61, 5.36], [3.04, 11.44, 12.23], [5.95, 13.52, 13.01], [12.75, 4.24, 6.39], [6.49, 9.05, 1.43], [5.42, 14.06, 7.2], [9.53, 6.45, 10.3], [6.31, 4.92, 11.62], [0.37, 14.25, 3.45], [8.12, 13.94, 9.72], [0.85, 3.07, 11.83], [3.15, 5.09, 9.83]], "Se": [[12.57, 6.25, 7.73], [0.47, 1.16, 13.24], [11.25, 8.38, 12.77], [7.66, 4.82, 4.53], [4.91, 8.71, 6.38], [6.84, 11.07, 8.02], [12.54, 8.96, 4.62], [6.28, 6.71, 1.0], [7.31, 4.82, 8.22], [3.83, 4.94, 7.55], [8.18, 11.58, 9.91], [2.41, 0.07, 2.24], [13.5, 2.72, 10.23], [4.35, 0.54, 13.98], [13.24, 1.54, 2.87], [7.44, 13.42, 0.43], [8.15, 9.81, 14.37], [2.3, 9.27, 11.57], [13.61, 10.15, 6.33], [5.75, 3.72, 13.58], [12.66, 12.58, 12.21], [11.08, 5.2, 14.35], [1.06, 14.12, 5.73], [1.04, 7.02, 5.34], [11.56, 5.02, 4.48], [11.56, 3.13, 13.39], [9.25, 7.5, 6.07], [7.26, 1.63, 2.22], [4.83, 12.16, 8.5], [11.59, 2.28, 7.16], [10.5, 7.65, 2.21], [10.32, 0.34, 10.03], [1.32, 8.18, 2.11], [9.58, 4.67, 8.75], [5.06, 13.63, 4.9], [0.41, 11.25, 9.05], [4.44, 10.21, 1.22], [3.83, 1.35, 7.53], [6.62, 0.52, 11.26], [2.64, 5.23, 14.17], [2.56, 10.68, 4.52], [8.32, 8.31, 9.5], [13.28, 9.51, 9.48], [6.39, 3.36, 9.81], [9.52, 13.06, 13.78], [0.22, 0.95, 9.25], [7.22, 9.03, 3.69], [4.72, 7.28, 4.07], [11.75, 6.83, 11.02], [8.2, 6.18, 12.28], [14.14, 5.06, 2.41], [9.53, 11.44, 3.24], [11.25, 13.36, 8.36], [14.01, 12.14, 2.8], [14.32, 3.0, 1.27], [3.46, 5.31, 3.57], [9.59, 9.14, 7.73], [9.49, 2.47, 12.41], [1.05, 6.14, 9.46], [5.39, 11.25, 12.52], [0.62, 5.21, 12.94], [2.69, 13.37, 10.85], [2.99, 2.91, 10.84], [2.96, 2.03, 3.44], [11.96, 10.57, 0.63], [6.22, 3.51, 3.21], [4.59, 6.49, 11.12], [7.65, 0.31, 7.55], [3.1, 8.7, 7.76], [10.89, 0.1, 0.52], [1.77, 12.14, 14.12], [11.84, 14.1, 4.75], [0.66, 9.02, 13.19], [0.6, 3.61, 6.36], [9.62, 4.3, 1.55], [10.46, 1.53, 5.28]], "Sn": [[8.0, 2.88, 0.04], [8.19, 6.66, 2.75], [13.03, 10.05, 11.98], [11.55, 12.78, 2.33], [13.35, 13.2, 9.82]]}}, "density": {"method": "The volume that VASP's r²SCAN+rVV10 gave after the learned potential's quench.", "known_error": "It was about 4% under the measured density in 32 chalcogenide glasses and films.", "g_per_cm3": 4.4}, "thermal_conductivity": {"method": "Calculated by the harmonic theory of Allen and Feldman, in r²SCAN+rVV10 without spin, by our plane-wave PAW DFT code. That relaxed the cell's atoms again at its volume, to 0.003 eV/Å, and found its force constants by perturbation theory, at 300 eV and Γ. They were interpolated to 4×4×4 wavevectors. The long-ranged forces of the Born charges are left out in this cell, where the filled and empty levels at that k-point, which may be a defect's, lie within 0.5 eV, and the levels there are smeared by 0.05 eV. A mode's diffusivity sums its couplings to the others by the heat flux, and we gave that sum's delta function a Gaussian's standard deviation of 0.38 meV, which is four spacings of the lower half of the modes. The modes have Bose–Einstein statistics, and the structure is frozen at every temperature. Anharmonicity, the long free paths of sound waves, any electrons' heat and a film's interfaces are left out.", "known_error": "It usually reads low, and it failed its check on changes. For about 35 chalcogenide glasses and films at room temperature, it gave a median of about 0.75 of the measured value, and 0.6 to 1.15 for eight in ten. Most bulk selenides read about 0.7, as did Ge₂Sb₂Te₅, the best-measured film, while one laboratory's films and two Te-rich glasses mostly read high. It followed the changes among bulk Ge–Ga–Se glasses, but among like tellurides it did worse than assuming none. Other temperatures are unchecked, and many such glasses soften or crystallise below 600 K.", "at_300_k_w_per_m_k": 0.136, "along_x_y_and_z_at_300_k_w_per_m_k": [0.16, 0.13, 0.117], "by_temperature_w_per_m_k": {"100 K": 0.125, "150 K": 0.131, "200 K": 0.134, "250 K": 0.135, "300 K": 0.136, "400 K": 0.137, "500 K": 0.137, "600 K": 0.137}}, "run_times": ["r²SCAN+rVV10 relaxation, perturbation theory and Allen–Feldman sums in our DFT code (100 atoms): 998 s on 16 vCPUs (AMD EPYC)."]}